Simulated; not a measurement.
{"formula": "LaRu2Ga2", "space_group": "I4/mmm", "property": "optical response and colour of a metal", "method": {"name": "r²SCAN", "program": "dft", "known_error": "In our tests on 21 metals, its reflectance near 633 nm missed the measured one by 4 percentage points in the median, but by 19 to 28 in copper, TiN and AuAl₂, and in an earlier test by 38 in VN."}, "notes": ["The spectrum is that of independent particles, without local fields or spin–orbit coupling. The free electrons' damping isn't calculated, but taken as 0.1 eV. The transitions between bands are smeared by 0.1 eV, and their lifetimes, which would smooth peaks and dips, are left out.", "A reflectance is a flat surface's at normal incidence, and the colour is that of its mirror reflection in daylight. They and ε are means over polarisations. The film is free-standing and has that mean ε, and the sunlight is AM1.5G. The sphere is far smaller than the wavelength, and a value for a range is a mean over photon energy.", "r²SCAN misplaces the f levels of La, so the transitions from or to them are unreliable.", "The lowest plasmon is taken as the first energy at which ε₁ rises through zero with an ε₂ under 2, or under 5 if that zero is sharp. The strongest peak of energy loss can lie far higher. Over 8 eV ε₁ often grazes zero, so the plasmon can be many eV wide, and another zero could have counted. Its energy hasn't been tested against measurement."], "structure": {"cell": {"a": 4.463, "c": 9.449}, "sites": [["La", "2a", 0, 0, 0], ["Ru", "4d", 0, 0.5, 0.25], ["Ga", "4e", 0, 0, 0.361]], "relaxed_in": "r²SCAN", "starting_structure": "a calculated one from the Open Quantum Materials Database"}, "values": {"unscreened_plasma_energy_of_free_electrons_eV": 3.62, "least_unscreened_plasma_energy_over_polarisations_eV": 3.3, "polarisation_of_plasmon_and_onset": "along c", "lowest_plasmon_eV": 13.66, "interband_onset_eV": null, "reflectance_percent": {"450 nm": 49, "550 nm": 51, "633 nm": 50, "650 nm": 50}, "permittivity_at_633_nm": {"ε1": 2.7, "ε2": 19}, "interband_ε2": {"0.5 eV": 38, "0.75 eV": 48, "1 eV": 32, "1.25 eV": 32, "1.5 eV": 20, "2 eV": 19, "3 eV": 12, "5 eV": 8.0}, "colour_CIELAB": {"L*": 76, "a*": 1, "b*": 3, "C*": 3}, "sunlight_absorbed_by_an_opaque_piece_percent": 45, "daylight_through_a_10_nm_film_percent": 26, "width_of_hyperbolic_range_eV": 0.0, "absorption_of_a_small_sphere_in_water_um2_per_um3": {"400 to 700 nm": 16, "700 to 1350 nm": 5.9}, "mean_interband_ε2_from_800_to_2500_nm": 35}, "ground_state": {"method": "r²SCAN", "program": "dft", "energy_above_hull_meV_per_atom": 33, "magnetic_order": "none"}, "notes_on_the_results": {"notes": ["The free electrons' plasma energy is 3.62 eV (3.3 across c and 4.2 along c). The plasmon is given for light polarised along c, where the crystal conducts best. That polarisation's ε₁ first rises through zero at 1.65 eV, but with an ε₂ of 14 that is too damped to count as a plasmon. The lowest zero that is sharp, or has little loss, is the plasmon at 13.66 eV. By axis, the lowest plasmons are: 5.50 eV (a zero at 0.44 eV is too damped) across c and none under 8 eV (a zero at 1.65 eV is too damped) along c.", "Up to 8 eV, the mean ε₂ of the transitions between bands has local peaks of 49 at 0.7 eV, 14 at 3.8 eV and 6.6 at 7.2 eV. For light polarised along c, the ε₂ of the transitions between bands is already over 1 at 0.3 eV, the lowest energy that is looked at, so no onset is given. A clear window, in which it stays under 1 just above the plasmon, is looked for only where the plasmon lies under 5 eV.", "At 633 nm, depending on the polarisation, it reflects 51% across c and 48% along c, a contrast of 3 points.", "Between 0.5 and 5 eV, a small sphere of it in water absorbs with its most prominent peak at 3.36 eV, where its cross-section for each volume is 29 μm² per μm³ and ε is 0.06 + 10i for the polarisation that absorbs most. By 5 eV that cross-section has risen further, to 63. The sphere's plasmon needs ε₁ near −3.5 and a small ε₂.", "From 5.50 eV to 6.35 eV, ε₁ is negative for one polarisation and positive for another, and that is the widest of several such stretches. But to count as hyperbolic it has to be larger in size than ε₂ in both, and no such range is 0.05 eV wide. Within that stretch it comes nearest at 5.64 eV, where ε is 1.2 + 5.4i across c and −2.4 + 5.3i along c."]}, "run_times": {"this_property": ["r²SCAN single point with independent-particle optics (5 atoms, 600 k-points, 85 bands, k·p interpolation between the k-points): 49 s on 4 vCPUs (AMD EPYC)."]}}